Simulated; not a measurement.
{"formula": "BaZnTiF7", "space_group": "P2_1/c", "property": "band gap", "method": {"name": "HSE06, without phonons or spin–orbit coupling", "program": "dft", "known_error": "In our tests on 44 magnetic insulators of 3d metals, HSE06 missed the measured gap, mostly an edge of absorption, by 0.7 eV on average, and was usually too wide."}, "notes": ["The least direct gap is taken within one spin.", "Excitations within a partly filled d shell can absorb light far below this gap.", "Coordinates of k are in the reciprocal axes of the conventional cell.", "The remaining notes are on the crystal's structure and ground state.", "r²SCAN+U can choose the wrong magnetic order, or give one to a crystal that really has none.", "A U can give moments to a compound with one d electron that really has none, as it does the metal SrVO₃, and VO₂, whose ions really pair."], "caution": "The crystal's structure or ground state is in some doubt; see the notes after the results.", "values": {"band_gap_eV": 3.42, "gap_type": "indirect, but nearly direct", "valence_top_at": "zone-boundary point k = (0.5, 0, 0)", "conduction_bottom_at": "Γ", "least_direct_gap_eV": 3.44, "least_direct_gap_at": "Γ", "sizes_of_the_largest_moments_within_atomic_spheres_μB": {"Ti": 0.69}}, "structure": {"cell": {"a": 5.665, "b": 9.923, "c": 9.56, "beta": 92.84}, "sites": [["Ba", "4e", 0.2344, 0.1844, 0.0014], ["Zn", "4e", 0.1936, 0.6016, 0.8101], ["Ti", "4e", 0.3045, 0.6102, 0.1893], ["F", "4e", 0.0167, 0.7113, 0.2481], ["F", "4e", 0.1067, 0.5399, 0.6242], ["F", "4e", 0.131, 0.0559, 0.6254], ["F", "4e", 0.2434, 0.6932, 0.0039], ["F", "4e", 0.3805, 0.0546, 0.3786], ["F", "4e", 0.3939, 0.5416, 0.3679], ["F", "4e", 0.4746, 0.7175, 0.7502]], "relaxed_in": "r²SCAN+U (U = 1.4 eV on Ti)", "starting_structure": "a calculated one from the Materials Project"}, "ground_state": {"method": "r²SCAN+U", "program": "dft", "energy_above_hull_meV_per_atom": 3, "band_gap_eV": 2.13, "magnetic_order": "ferromagnetic", "kind_of_order_is_decided_in_this_method": false}, "notes_on_the_results": {"notes": ["Both edges belong to the majority spin.", "The remaining notes are on the crystal's structure and ground state.", "The magnetic order is undecided, since the lowest states are too close to rank with confidence.", "The gap depends on the order: in r²SCAN+U and on the same k-points, another state, with opposed spins and no net moment, has a gap that is 0.06 eV wider."]}, "run_times": {"this_property": ["HSE06 single point with band energies (40 atoms, 16 k-points, bands at 4 k-points, spin-polarised): 2.2 min on 32 vCPUs (Intel Xeon)."]}}